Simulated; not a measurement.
{"formula": "Ca2CuFeO3S", "space_group": "P4/nmm", "property": "refractive index and optical absorption", "method": {"name": "r²SCAN by independent particles, moved to HSE06's gap, without excitons, local fields, phonons or spin–orbit coupling", "program": "dft", "known_error": "We have no test on magnets, and in our tests on 54 other crystals with direct gaps over 1.2 eV, it missed the refractive index measured below the gap by 3% on average."}, "notes": ["The onsets share the error of HSE06's gap. In our tests on 44 magnetic insulators of 3d metals, HSE06 missed the measured gap, mostly an edge of absorption, by 0.7 eV on average, and was usually too wide.", "The remaining notes are on the crystal's structure and ground state.", "r²SCAN can choose the wrong magnetic order, or give one to a crystal that really has none."], "caution": "Some of these results are doubtful; see the notes after them.", "values": {"refractive_index_at_long_wavelengths": 2.28, "electronic_permittivity": 5.2, "refractive_index_at_589_nm": 2.4, "refractive_index_at_589_nm_by_polarisation": {"across c": 2.44, "along c": 2.31}, "birefringence_at_long_wavelengths": 0.097, "birefringence_at_589_nm": 0.136, "abbe_number": null, "onset_of_direct_absorption_at_1_per_μm_eV": 2.78, "onset_above_band_gap_eV": 0.23, "onset_of_direct_absorption_at_10_per_μm_eV": 3.61, "direct_absorption_at_589_nm_per_μm": 0, "efficiency_of_an_ideal_solar_cell_0.5_μm_thick_by_direct_absorption_percent": 7.3}, "structure": {"origin_choice": 2, "cell": {"a": 3.801, "c": 14.951}, "sites": [["Ca", "2c", 0.25, 0.25, 0.1894], ["Ca", "2c", 0.25, 0.25, 0.4137], ["Cu", "2a", 0.75, 0.25, 0], ["Fe", "2c", 0.25, 0.25, 0.6894], ["O", "2c", 0.25, 0.25, 0.5629], ["O", "4f", 0.75, 0.25, 0.2877], ["S", "2c", 0.25, 0.25, 0.9027]], "relaxed_in": "r²SCAN", "starting_structure": "a calculated one from the Materials Project"}, "ground_state": {"method": "r²SCAN", "program": "dft", "energy_above_hull_meV_per_atom": 15, "magnetic_order": "antiferromagnetic"}, "notes_on_the_results": {"notes": ["Every transition is moved up by 1.48 eV, which makes the least direct gap 2.55 eV, as in HSE06. That is also its band gap.", "The transition across r²SCAN's least direct gap is forbidden or nearly so: its Kane energy 2|p|²/m is under 0.01 eV. The first transition at that point whose mean Kane energy is 1 eV or more lies 1.23 eV higher.", "Up to 10 eV, the mean ε₂, smoothed, has peaks of 4.1 at 3.8 eV, 7.3 at 5.5 eV, 5.1 at 6.7 eV and 6.1 at 9.1 eV.", "The mean index rises by 0.1209 from 656 to 486 nm, for an Abbe number of 11.6, which doesn't count, since the crystal absorbs at or near those wavelengths.", "Sunlight (AM1.5G) offers 5.6 mA/cm² above the band gap of 2.55 eV, of which a film 500 nm thick on a mirror, with no reflection at its front, absorbs 3.6. With only the radiative loss of a perfect absorber with that gap, a film's efficiency would be 7.3%. That is as uncertain as the absorption near the edge.", "The shift exceeds the gap that it corrects, so the strength of the absorption near the edge is uncertain. Where that absorption is strong, the index is uncertain too, even at long wavelengths. In a magnet one shift for all transitions is crude, and those within an ion's own shell, which colour many such crystals, are missing.", "The order of its spins splits polarisations that the given structure makes alike, so the spread of the onsets is unsure, and the birefringence may owe something to that order.", "The remaining notes are on the crystal's structure and ground state.", "Without a U, the gap in r²SCAN of a compound with moments on an open d shell can be several times too narrow."]}, "run_times": {"this_property": ["HSE06 single point with band energies (32 atoms, 18 k-points, bands at 2 k-points, spin-polarised): 5.0 min on 16 vCPUs (AMD EPYC).", "r²SCAN single point with independent-particle optics, 2 runs (32 atoms, 100 k-points, spin-polarised): 1.8 min (1 k-point for the optics, 101 empty bands) and 18 min (154 empty bands) on 16 vCPUs (AMD EPYC).", "Together these used 6.6 vCPU-hours."]}}